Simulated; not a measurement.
{"formula": "FeZn3", "space_group": "P4/mmm", "property": "magnetic ground state among collinear orders", "method": {"name": "r²SCAN", "program": "dft", "known_error": "On metals of V to Ni other than oxides and halides in our tests, it told rightly whether a magnet has a net moment or is an antiferromagnet in 82 of 96, made strong magnets' net moments 14% too large on average, and gave moments to 13 of 22 that have no magnetic order. Its competing phases and elements may have used any of our builds. Put on one zero, their energies agreed within 0.13 meV per atom in nine of ten, but about one magnetic run in fifty ended in another state."}, "notes": ["The moments are spins alone, and a site's is that within a sphere whose radius is about 0.4 of its atom's shortest bond.", "A label such as Zn2 counts that element's sites, in the structure's order.", "Moments that are too large can reverse the polarisation's sign, as they do in iron.", "r²SCAN puts the magnetic metals Cr, Fe and Co too low in energy beside many of their compounds, so one that has been made can seem unstable, most of all where that element is among its competing phases.", "In our tests r²SCAN made most magnetic metals' net moments too large, a few by over half. A weak moment can be several times too large, and even a large one may not be real."], "caution": "Some of these results are doubtful; see the notes after them.", "structure": {"cell": {"a": 2.625, "c": 7.703}, "sites": [["Fe", "1a", 0, 0, 0], ["Zn", "1b", 0, 0, 0.5], ["Zn", "2h", 0.5, 0.5, 0.2424]], "relaxed_in": "r²SCAN", "starting_structure": "a calculated one from the Alexandria database"}, "values": {"magnetic_order": "ferromagnetic", "kind_of_order_is_decided_in_this_method": false, "net_moment_μB_per_formula_unit": 2.64, "magnetisation_T": 0.58, "site_moments_μB": {"Fe": 2.81, "Zn2": -0.04}, "spin_polarisation_at_fermi_level_percent": -26, "list_of_orders": [{"order": "parallel spins", "energy_meV_per_magnetic_atom": 0}, {"order": "spins opposed in none of the Fe–Fe pairs at 2.62 Å and all at 7.70 Å", "energy_meV_per_magnetic_atom": 7.9}, {"order": "spins opposed in 1/4 of the Fe–Fe pairs at 2.62 Å and all at 7.70 Å", "energy_meV_per_magnetic_atom": 107}, {"order": "spins opposed in 1/4 of the Fe–Fe pairs at 2.62 Å and none at 7.70 Å", "energy_meV_per_magnetic_atom": 121}, {"order": "spins opposed in all of the Fe–Fe pairs at 2.62 Å and all at 7.70 Å", "energy_meV_per_magnetic_atom": 405}]}, "ground_state": {"method": "r²SCAN", "program": "dft", "energy_above_hull_meV_per_atom": 25}, "notes_on_the_results": {"notes": ["By their coarse meshes of k-points, the list's energies can be several meV off.", "The polarisation is averaged over about 0.1 eV, and is negative since it favours the minority spin.", "Another structure of this formula, one built by analogy in space group Pm-3m, lies 23 meV per atom below the crystal.", "The magnetic order is undecided, since the lowest states are too close to rank with confidence. One of them has opposed spins and no net moment, and the values are for another.", "This is the lowest state found from 11 collinear starts. The list's distances and energies, per Fe, are from rougher runs with fewer k-points, on the structure relaxed from parallel spins. With the two compared states relaxed and with the full k-points, the best other state lies 4.0 meV per Fe higher. The list leaves out further states, from +189 up."]}}